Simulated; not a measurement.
{"formula": "PdAu6Zn2", "space_group": "C2/m", "property": "Mössbauer parameters", "of": {"nucleus": "197Au"}, "method": {"name": "r²SCAN", "program": "dft", "known_error": "Those of linear gold(I) were 11 to 38% too small, and those of square-planar gold(III) up to 1.9 mm/s off, most of all where the measured one is near zero."}, "notes": ["Spin–orbit coupling is left out, which can move the gradients at and beside Au. In our tests it moved some heavy elements' by next to nothing, and Bi's in Bi₂Se₃ by over half."], "structure": {"cell": {"a": 12.686, "b": 3.706, "c": 6.564, "beta": 106.06}, "sites": [["Pd", "2a", 0, 0, 0], ["Au", "4i", 0.1007, 0, 0.6533], ["Au", "4i", 0.2106, 0, 0.333], ["Au", "4i", 0.3346, 0, 0.006], ["Zn", "4i", 0.4487, 0, 0.6922]], "relaxed_in": "r²SCAN", "starting_structure": "a calculated one from the Alexandria database"}, "values": {"sites": {"Au1": {"isomer_shift_mm_per_s": null, "quadrupole_splitting_mm_per_s": 1.3, "Vzz_1e21_V_per_m2": 11.9, "asymmetry": 0.44, "Vzz_axis": "along b"}, "Au2": {"isomer_shift_mm_per_s": null, "quadrupole_splitting_mm_per_s": -1.02, "Vzz_1e21_V_per_m2": -9.58, "asymmetry": 0.16, "Vzz_axis": "at 89° to its shortest bond (to Zn)"}, "Au3": {"isomer_shift_mm_per_s": null, "quadrupole_splitting_mm_per_s": 0.65, "Vzz_1e21_V_per_m2": 5.91, "asymmetry": 0.42, "Vzz_axis": "at 82° to its shortest bond (to Pd)"}}}, "ground_state": {"method": "r²SCAN", "program": "dft", "energy_above_hull_meV_per_atom": 21, "magnetic_order": "none"}, "notes_on_the_results": {"notes": ["The parameters are for atoms at rest. Velocities are for the γ ray of 77.3 keV. The splitting has the sign of eQVzz, for the ground level's tabulated quadrupole moment Q of +547 mb (Stone, IAEA, INDC(NDS)-0833, 2021). A site's number counts its element's sites in the structure's order.", "At Au1 the isomer shift comes out as +0.71 mm/s.", "At Au2 the isomer shift comes out as +0.41 mm/s.", "At Au3 the isomer shift comes out as +0.21 mm/s.", "By Löwdin's projections in the DFT code, Au1's d orbitals hold 9.78 electrons, and dxy + dx²−y² − (dxz + dyz)/2 − dz² is −0.01, with z along the axis of Vzz; Au2's d orbitals hold 9.78 electrons, and dxy + dx²−y² − (dxz + dyz)/2 − dz² is +0.01, with z along the axis of Vzz; Au3's d orbitals hold 9.76 electrons, and dxy + dx²−y² − (dxz + dyz)/2 − dz² is −0.01, with z along the axis of Vzz. These counts move charge from anions to cations, so they compare only between sites with like neighbours, and to about 0.03 electron. A positive imbalance makes Vzz more positive, but uneven p orbitals, which aren't counted, often outweigh it.", "The isomer shift is against a source in Pt, from the density at the nucleus by a straight line that is fitted to the measured shifts of 12 sites. It misses those by nearly a fifth of their range, so the shift isn't given as a value."]}, "run_times": {"this_property": ["r²SCAN single point with electric field gradients (9 atoms, 3,024 k-points): 44 s on 16 vCPUs (Intel Xeon).", "r²SCAN single point with electric field gradients on a coarser k-mesh as a check (9 atoms, 1,280 k-points): 1.9 min on 4 vCPUs (Intel Xeon).", "r²SCAN single point (9 atoms, 640 k-points): 23 s on 16 vCPUs (AMD EPYC).", "Together these used 26 vCPU-minutes."]}}